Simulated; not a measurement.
{"what": "The passage of one Hf atom through monolayer h-BN with a four-atom hole (one N and its three neighbours).", "series": ["Metals through monolayer h-BN with a four-atom hole (one N and its three neighbours) (the metal changes)", "Hf through openings in monolayer h-BN (the opening changes)"], "method": "Plane-wave PAW DFT in our DFT code, with a smooth cutoff about 510 eV, Gaussian smearing of 0.01 eV, a dipole correction and a search for lower electronic states at each minimum and top. Structures, and every value that names no other method, are from r²SCAN+rVV10 on Γ alone, at its own lattice constant. The values of HSE06+rVV10, rev-vdW-DF2, RPBE are single points at those structures, and not their own minima or saddles. HSE06's rVV10 has our DFT code's own fitted damping. RPBE has no dispersion. The periodic cell is neutral, with one guest, and the sheet free-standing, with no substrate, metal film or field. Energies are static, with no zero-point or thermal terms, and with collinear spin and no spin–orbit coupling.", "search": "The learned potential PET-MAD-S 1.6 proposed the structures: it dropped the atom on up to ten spots of each face (or of one, where they're alike) and put it at 16 random places in the sheet, all within 3.1 Å of the defect's middle. The minima and tops given here were then relaxed in r²SCAN+rVV10, with every atom free and the cell fixed, the tops by a climbing elastic band. The atom was also dropped into the widest channel in r²SCAN+rVV10 itself. The path is the lowest over all those hops, which may be joined through copies by symmetry. Hops that looked far lower than the highest weren't climbed. No path was tried on which the atom stays behind in place of one of the sheet's, so a lower route may exist.", "lab_check": "The barriers are unchecked, as we found no measured one for a metal's passage through a known opening. Against related measurements, mostly on supported sheets or bulk crystals, r²SCAN+rVV10 missed two of our marks. Taking a top under the free atom's energy plus 0.3 eV as passable, it gave 4 of 5 reported outcomes (3 of them inferred with DFT's help), but not the only one that was blocked, Au at bilayer silica. For K on graphene it gave a binding 46% (0.46 eV) stronger, and a height just over 7% lower, than those on graphite, against marks of 25% and 7%. It met our marks on 6 bond lengths in graphene's holes (1.2% off on average; 4 are EXAFS fits of N-doped carbon powders) and on adatoms' sites and magnetism (5 of 6 right, but not Co's site).", "known_errors": "The search can miss a lower path or minimum. A second one, with other random starts and twice the effort, moved 5 of 58 random cases' barriers by over 0.1 eV: one down by 0.4 eV (53%), and four up by 8 to 14%. Another learned potential led DFT to a barrier over 0.1 eV lower in 2 of 27 (by 4 to 5%), and to such a deeper minimum in 1 of 28 (by 7% of its binding). Cells about twice as large moved 10 barriers by 0.05 eV on average (1.5% of their mean, but 45% of the smallest), and their binding energies by up to 7%, though the cases that depend most on the k-mesh weren't among them. In 4 cases VASP, on the same structures, differed by up to 0.02 eV in the barrier (at most 8%) and up to 0.13 eV in the binding energy (29% of that one).", "definitions": "A minimum counts if the guest has pulled none of the sheet's atoms from its place and lies within 3.9 Å of the defect's axis, or else only where no other was found. A landing is the lowest such one that an atom dropped from that side relaxed into, which can lie within the sheet, or at which the proposed paths stopped at over 0.5 Å from the middle on that side, if the way from there has the same top. A barrier is the path's top over that landing, so it leaves out the energy to get away again afterwards. The binding energy is the free atom's and the empty sheet's, less that of the deepest minimum that counts, which needn't lie on the path. A height is over the sheet's middle plane, as that lies about the atom. The solid metal is hcp Hf.", "empty_sheet": {"cell": "B33N35", "unstrained_lattice_constant_A": 2.499, "faces_are_alike": true, "widest_straight_channel_radius_to_the_nuclei_A": 2.3, "buckling_A": 0.0, "cell_moment_muB": {"r²SCAN+rVV10": 0.0, "HSE06+rVV10": 0.0, "rev-vdW-DF2": 0.0, "RPBE": 0.0}, "highest_filled_and_lowest_empty_level_from_the_upper_vacuum_eV": {"r²SCAN+rVV10": [-5.93, -3.62], "HSE06+rVV10": [-6.51, -3.04]}, "about": "This is the lowest form that was found from starts near the plain cut. One whose atoms have hopped to other sites could be lower.", "largest_move_as_the_opening_relaxed_A": 0.48}, "free_atom_moment_muB": {"r²SCAN+rVV10": 2.0, "HSE06+rVV10": 2.0, "rev-vdW-DF2": 2.0, "RPBE": 2.0}, "outcome": "From above the atom relaxes as far as it does from below, so no barrier was found on the way in. What holds it back is the depth of its minimum. In r²SCAN+rVV10 the opening holds the atom 13.7 eV more tightly than the perfect sheet does, so getting away costs more than passing.", "energies": {"barrier_from_above_eV": {"r²SCAN+rVV10": 0.0}, "binding_energy_eV": {"r²SCAN+rVV10": 14.56, "HSE06+rVV10": 14.49, "rev-vdW-DF2": 13.22, "RPBE": 12.28}, "deepest_minimum_over_the_solid_metal_eV": {"r²SCAN+rVV10": -7.87}, "deepest_minimum_over_an_adatom_on_the_perfect_sheet_eV": {"r²SCAN+rVV10": -13.69, "HSE06+rVV10": -13.71, "rev-vdW-DF2": -12.44, "RPBE": -12.16}}, "agreement": {"binding_energy": "The 4 functionals span 2.28 eV (16% of r²SCAN+rVV10's value), and agree on the sign."}, "landing_from_above": {"height_A": -0.01, "nearest_neighbours_A": {"N": [2.06, 2.09, 2.33, 2.46], "B": [2.51]}, "guest_hirshfeld_moment_muB": 0.02, "guest_bader_charge_e": 2.51, "largest_move_of_a_sheet_atom_A": 0.64, "cell_moment_muB": {"r²SCAN+rVV10": 2.0, "HSE06+rVV10": 2.0, "rev-vdW-DF2": 2.0, "RPBE": 2.0}, "highest_filled_and_lowest_empty_level_from_the_upper_vacuum_eV": {"r²SCAN+rVV10": [-5.92, -5.39], "HSE06+rVV10": [-6.46, -5.25]}}, "structures": {"about": "Cartesian positions in Å, from r²SCAN+rVV10, of the guest and of 24 of the sheet's atoms about its way.", "cell": [[14.996, 0.0, 0.0], [-7.498, 12.987, 0.0], [0.0, 0.0, 14.0]], "empty": ["B -2.51 2.80 0.00", "N -1.40 1.83 0.00", "B 1.17 -3.57 0.00", "N 2.45 -4.28 0.00", "N 0.89 -2.13 0.00", "N 2.29 0.29 0.00", "B 0.00 2.41 0.00", "N 1.40 1.83 0.00", "N 0.00 4.07 0.00", "B 2.09 -1.20 0.00", "N 3.52 -2.03 0.00", "B 3.68 0.77 0.00", "N 4.93 0.02 0.00", "B 2.51 2.80 0.00", "N 3.78 2.18 0.00", "B 4.88 -1.41 0.00", "N -3.52 -2.03 0.00", "B -3.68 0.77 0.00", "N -2.29 0.29 0.00", "N -3.78 2.18 0.00", "B -1.17 -3.57 0.00", "N 0.00 -4.37 0.00", "B -2.09 -1.20 0.00", "N -0.89 -2.12 0.00"], "landing_from_above": ["Hf 0.46 -0.21 0.00", "B -2.53 2.88 0.23", "N -1.31 2.22 0.50", "B 1.26 -3.52 0.28", "N 2.51 -4.30 0.24", "N 1.35 -2.07 0.37", "N 2.48 -0.13 -0.41", "B -0.02 2.83 0.29", "N 1.14 2.01 0.17", "N -0.02 4.30 0.25", "B 2.61 -1.50 -0.02", "N 3.83 -2.21 -0.03", "B 3.70 0.67 -0.33", "N 4.99 -0.02 -0.29", "B 2.40 2.77 0.01", "N 3.69 2.11 -0.19", "B 5.04 -1.46 -0.18", "N -3.73 -2.14 -0.18", "B -3.73 0.75 -0.15", "N -2.45 0.05 -0.24", "N -3.78 2.18 -0.01", "B -1.21 -3.50 -0.03", "N 0.01 -4.26 0.16", "B -2.47 -1.40 -0.22", "N -1.19 -2.03 -0.18"]}, "run_times": ["relaxation with r²SCAN+rVV10 in our DFT code (2 atoms): 4 s on 8 vCPUs (AMD EPYC).", "starting structures, relaxed by the learned potential PET-MAD-S 1.6 (68 atoms): 63 s on 4 vCPUs (AMD EPYC).", "r²SCAN+rVV10 relaxations in our DFT code, with searches for lower electronic states, 22 runs (68 to 69 atoms): 26 to 1,616 s each on 16 vCPUs (AMD EPYC, Intel Xeon).", "a search for resting places and paths, by the learned potential PET-MAD-S 1.6 (69 atoms): 290 s on 8 vCPUs (AMD EPYC).", "single points in our DFT code, with searches for lower electronic states, by r²SCAN+rVV10, rev-vdW-DF2, RPBE, 3 runs (1 to 69 atoms): 52 to 216 s each on 16 vCPUs (AMD EPYC, Intel Xeon).", "HSE06+rVV10 single point in our DFT code, started from r²SCAN+rVV10's, with searches for lower electronic states (69 atoms): 32 s on one H100.", "HSE06+rVV10 single point in our DFT code, started from r²SCAN+rVV10's, with searches for lower electronic states, 2 runs (1 to 68 atoms): 15 to 16 s each on one H200.", "r²SCAN+rVV10 relaxation of the solid metal in our DFT code (2 atoms): 15 s on 8 vCPUs (AMD EPYC)."]}